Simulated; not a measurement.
{"formula": "NdN", "space_group": "Fm-3m", "property": "relaxed structure and ground state", "method": {"name": "HSEsol", "program": "our DFT code", "in_general": "The crystal is relaxed with density functional theory in our DFT code, a plane-wave PAW code, using HSEsol, a hybrid of PBEsol with a quarter of exact exchange at short range, with spin. DFT starts from a learned potential's guess (PET-MAD or PET-OMat) where that lies near the starting structure, and from the starting structure too where the guess goes far. A few collinear magnetic orders are tried wherever a moment survives, and the relaxation keeps the starting symmetry unless such an order lowers it. All this is at 0 K, for perfectly ordered crystals, without zero-point energy, spin–orbit coupling, a Hubbard U or long-range dispersion forces. Here r²SCAN relaxes each crystal first and searches its magnetic orders. HSEsol then relaxes it again on a coarser k-mesh, and its energy is corrected to the usual mesh by the change that r²SCAN shows between the two. In HSE06, where we tested it, that leaves an error of about 2 meV per atom in an insulator, and up to 20 in a metal. Where both functionals give a crystal no moments and a gap of over 0.15 eV, and r²SCAN shows that the coarser mesh displaces its structure, that is corrected in the same way.", "caveats": ["Holding 4f in the core can leave false steps in formation energy against La and Lu, which keep it in the valence. We haven't measured them in HSEsol. A frozen 4f shell overstates the lanthanides' contraction. In our r²SCAN tests against measured cells, insulators' volumes were typically 2% too large with Pr or Nd and 1 to 2% too small with Dy to Tm, against 0.5% too large with Y, La or Lu.", "HSEsol keeps HSE06's screening length, which HSE06's authors chose partly by its agreement with 13 solids' measured band gaps, and this crystal may have been among them.", "Our PAW files hold the 4f electrons of Nd in the core, as those of a trivalent ion, so its 4f moments and levels are left out unless a method treats that shell by name."]}, "notes": ["Nd is calculated as trivalent, with its 4f electrons held in the core, so their moment and levels are left out. Its PAW file is pslibrary's, regenerated by Quantum ESPRESSO 7.5's atomic code with an added f projector that was set by agreement with VASP.", "Holding 4f in the core can leave false steps in formation energy against La and Lu, which keep it in the valence. We haven't measured them in HSEsol. A frozen 4f shell overstates the lanthanides' contraction. In our r²SCAN tests against measured cells, insulators' volumes were typically 2% too large with Pr or Nd and 1 to 2% too small with Dy to Tm, against 0.5% too large with Y, La or Lu."], "structure": {"cell": {"a": 5.11}, "sites": [["Nd", "4a", 0, 0, 0], ["N", "4b", 0.5, 0.5, 0.5]], "relaxed_in": "HSEsol", "starting_structure": "a measured one from the Crystallography Open Database", "before_relaxation": {"space_group": "Fm-3m", "cell": {"a": 5.132}, "sites": [["Nd", "4a", 0, 0, 0], ["N", "4b", 0.5, 0.5, 0.5]]}}, "values": {"volume_Å3_per_atom": 16.68, "density_g_per_cm3": 7.88, "formation_energy_eV_per_atom": -1.531, "band_gap_eV": 0.46, "least_direct_gap_eV": 0.55, "magnetic_order_without_4f_moments": "none"}, "measured": ["Measured at an unlisted temperature: a = 5.132 Å (Monatshefte für Chemie 111, 945, 1980; COD 1537963). The relaxed volume is 1.3% smaller."], "notes_on_the_results": {"notes": ["Relaxed NdN: space group Fm-3m, 2 atoms in the primitive cell, 16.68 Å³ per atom, 7.88 g/cm³", "Neighbours: Nd has 6 N at 2.55 Å and 12 Nd at 3.61 Å [NdN₆ octahedron]. N has 6 Nd at 2.55 Å.", "Formation energy: −1.531 eV per atom, from double hcp Nd (space group P6_3/mmc) and N₂ molecules.", "Magnetism: no moments. Nd's 4f moment is left out, since its 4f electrons are held in the core.", "r²SCAN had relaxed the crystal to 17.14 Å³ per atom.", "Band gap (HSEsol): 0.46 eV, indirect, from Γ to X. The least direct gap is 0.55 eV, at X. On this structure r²SCAN's gap is 0.07 eV, and its least direct gap is 0.13 eV."]}, "run_times": {"this_calculation": ["Our DFT code, r²SCAN single point, 8 runs (2 atoms): from 3 s (10×10×10 k-mesh) to 8 s (7×7×7 k-mesh, spin-polarised, light settings) on 4 vCPUs, summing to 41 s.", "Our DFT code, r²SCAN relaxation (2 atoms, 8×8×8 k-mesh, 5 steps): 7 s on 4 vCPUs (Intel Xeon).", "Our DFT code, HSEsol relaxation (2 atoms, 6×6×6 k-mesh, 5 steps): 22 s on 16 vCPUs (AMD EPYC).", "Our DFT code, r²SCAN single point with band energies, 4 runs (2 atoms, 11×11×11 k-mesh): from 3 s (bands at 6 k-points) to 5 s (bands at 199 k-points) on 4 vCPUs (AMD EPYC), summing to 15 s.", "Our DFT code, HSEsol single point (2 atoms, 432 k-points): 5 s on 16 vCPUs (AMD EPYC).", "Our DFT code, HSEsol single point with band energies (2 atoms, 432 k-points, bands at 4 k-points): 21 s on 16 vCPUs (Intel Xeon).", "Together these used 17 vCPU-minutes."]}}